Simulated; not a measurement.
{"formula": "Co3Pt", "space_group": "Pm-3m", "property": "magnetic moments under pressure", "method": {"name": "r²SCAN, from cells of slightly less and more volume with the shape and atoms relaxed, at 0 K", "program": "dft", "known_error": "In our tests of r²SCAN on three strongly magnetic metals, the net moment's fall with pressure was within 12% of the measured one in two of them, but three times too small in YFe₂, and in 29 crystals whose d ln m/d ln V was 1 or more, another meta-GGA found no magnetic order in half, and typically differed by a factor of two in the rest."}, "notes": ["The values leave out spin–orbit coupling.", "The remaining notes are on the crystal's structure and ground state.", "r²SCAN puts the magnetic metals Cr, Fe and Co too low in energy beside many of their compounds, so one that has been made can seem unstable, most of all where that element is among its competing phases.", "r²SCAN can give a metal moments that are too large, or that the real one lacks, and can choose the wrong order."], "caution": "The crystal's structure or ground state is in some doubt; see the notes after the results.", "structure": {"cell": {"a": 3.655}, "sites": [["Co", "3c", 0, 0.5, 0.5], ["Pt", "1a", 0, 0, 0]], "relaxed_in": "r²SCAN", "starting_structure": "a calculated one from the Alexandria database"}, "values": {"log_moment_slope_with_log_volume": 0.34, "hydrostatic_bulk_modulus_GPa": 204}, "ground_state": {"method": "r²SCAN", "program": "dft", "energy_above_hull_meV_per_atom": 33, "magnetic_order": "ferromagnetic"}, "notes_on_the_results": {"notes": ["With 2% less and more volume (steps of 0.02 in ln V), and the shape and atoms relaxed, in the same magnetic order, the pressure changes by +4.30 and −3.87 GPa, which is a bulk modulus of 204 GPa.", "The integral of the spin density's size, which is 1.79 μB per atom, changes by −0.76% when squeezed and by +0.59% when stretched, so d ln m/d ln V is 0.34. The net moment changes by −0.057 and +0.044 μB per formula unit.", "The remaining notes are on the crystal's structure and ground state.", "The crystal lies 33 meV per atom above another structure of this formula, one from the Materials Project in space group P6_3/mmc."]}, "run_times": {"this_property": ["r²SCAN relaxation in a fixed cell, 3 runs (4 atoms, 4,394 k-points, spin-polarised, 1 step): 9 to 11 s each on 16 vCPUs (AMD EPYC), summing to 29 s."]}}